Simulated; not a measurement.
{"property": "how strain changes a point defect's energies", "host": "B2 RuAl", "formula": "RuAl", "defect": "S on a site of Ru", "symbol": "S_Ru", "method": "Plane-wave PAW DFT, in a supercell of 128 sites with 6×6×6 k-points, Methfessel–Paxton smearing of 0.2 eV and the defect's own symmetry, at 0 K and without vibrations, dispersion or spin–orbit coupling. It started on that site and was rattled and relaxed, and no other site was searched. PBEsol relaxed the atoms to 0.005 eV/Å without strain, and to 0.01 at each strain of the series. r²SCAN and RPBE each moved the atoms again, without strain. Each method has its own lattice and elastic constants, and its cutoff's middle is 390 eV in PBEsol, 450 eV in r²SCAN and 390 eV in RPBE. Each relaxed cell was searched for lower electronic states of that symmetry. A strained one starts from the unstrained structure and magnetic order, so another form may come lower under strain. Dipoles come from the stress less the perfect supercell's, averaged over the defect's own symmetry.", "known_error": "On about 4×4×4 k-points the main method (PBEsol, or RPBE in Fe, Co and Ni) missed 63 measured volumes of solutes and vacancies in elemental metals by just over 25% of their mean size on average, with every clear sign right, which narrowly fails a mark that was set beforehand. It was worst in iron and for both vacancies that were checked, whose contractions came out about twice the measured ones. No compound was checked. The series' departures from straight lines depend on the k-mesh, and are unsure.", "definitions": "Strain and stress are positive in tension. The conventional cell's a lies along x and its b in the plane of x and y, and tensors are listed as xx, yy, zz, yz, xz and xy. The elastic dipole is minus the formation energy's slope in the strain, with the atoms' chemical potentials fixed. The relaxation volume is that energy's slope in the pressure, where 1 Å³ is 6.24 meV/GPa. It's the crystal's change of volume at a fixed number of sites. An atom's listed neighbours are only its nearest, and may leave out bonds that are over about a tenth longer. Under biaxial strain the crystal is a film on the named plane with a free face, and under uniaxial stress a bar along the named direction with free sides, both by linear elasticity.", "notes": [], "host_crystal": {"space_group": "Pm-3m", "a_b_c_Å": {"PBEsol": [2.976, 2.976, 2.976], "r²SCAN": [2.983, 2.983, 2.983], "RPBE": [3.021, 3.021, 3.021]}, "volume_per_atom_Å3": {"PBEsol": 13.18, "r²SCAN": 13.27, "RPBE": 13.79}, "bulk_modulus_GPa": {"PBEsol": 219, "r²SCAN": 221, "RPBE": 194}, "elastic_constants_in_PBEsol_GPa": {"C11": 337, "C12": 160, "C44": 136}}, "structure_in_PBEsol": {"point_group_within_0.04_Å": "3m", "in_words": "One S has 1 Al at 2.33 Å, 3 Ru at 2.56 Å and 3 Al at 2.60 Å, and lies 0.58 Å from a site of Ru, which in the perfect crystal has 8 neighbours at a mean 2.58 Å. The host's other largest moves are Al by 0.33 Å.", "nearest_atoms_Å": ["S 0.00 0.00 0.00", "Al 1.34 1.34 1.34", "Ru -0.30 -0.30 2.52", "Ru 2.52 -0.30 -0.30", "Ru -0.30 2.52 -0.30", "Al -1.94 1.23 1.23", "Al 1.23 1.23 -1.94", "Al 1.23 -1.94 1.23"]}, "Bader_charges_and_volumes_in_PBEsol": "S -1.17 e and 17.7 Å³; the perfect host's Al +1.95 e and 5.3 Å³; the perfect host's Ru -1.95 e and 21.1 Å³", "elastic_dipole_eV": {"PBEsol": [6.4, 6.4, 6.4, 1.6, 1.6, 1.6], "r²SCAN": [7.3, 7.3, 7.3, 1.5, 1.5, 1.5], "RPBE": [6.4, 6.4, 6.4, 1.4, 1.4, 1.4]}, "relaxation_volume_Å3": {"PBEsol": 4.7, "r²SCAN": 5.3, "RPBE": 5.3}, "slopes_of_the_formation_energy": {"meV_per_%_of_biaxial_strain": {"(0 0 1)": {"PBEsol": -67, "r²SCAN": -79, "RPBE": -68}}, "meV_per_%_of_strain_under_uniaxial_stress": {"[1 0 0]": {"PBEsol": -23, "r²SCAN": -27, "RPBE": -23}}}, "agreement_of_the_methods": "Each of the defect's volumes and slopes has 3 methods. Of the 3 that aren't close to zero, they agree on every sign, and their range is a median 14% of the largest size.", "series_in_PBEsol": {"hydrostatic_pressure": {"volume_change_%": [-1.5, 0.0, 1.5], "pressure_GPa": [3.41, 0.0, -3.17], "defect": {"change_in_formation_energy_meV": [94, 0, -99], "mean_distance_from_S_to_its_4_nearest_Al_Å": [2.522, 2.534, 2.546]}}, "biaxial_strain_on_(0 0 1)": {"strain_%": [-2.0, -1.0, 0.0, 1.0, 2.0], "stress_GPa": [-7.35, -3.56, 0.0, 3.35, 6.53], "volume_change_per_unit_strain": 1.05, "defect": {"change_in_formation_energy_meV": [96, 57, 0, -78, -175], "mean_distance_from_S_to_its_4_nearest_Al_Å": [2.525, 2.527, 2.534, 2.544, 2.56]}}, "uniaxial_stress_along_[1 0 0]": {"strain_%": [-1.0, 0.0, 1.0], "stress_GPa": [-2.4, 0.0, 2.28], "volume_change_per_unit_strain": 0.36, "defect": {"change_in_formation_energy_meV": [18, 0, -27], "mean_distance_from_S_to_its_4_nearest_Al_Å": [2.532, 2.534, 2.537]}}}, "run_times": ["PBEsol relaxation, in the DFT code (128 atoms): 59 s on 32 vCPUs (AMD EPYC 9755).", "PBEsol relaxation and search for lower states of the perfect supercell, in the DFT code (128 atoms): 69 s on 32 vCPUs (AMD EPYC).", "PBEsol relaxation and search for lower states, in the DFT code (128 atoms): 732 s on 32 vCPUs (Intel Xeon).", "PBEsol relaxations and searches for lower states under strain of the perfect supercell, in the DFT code, 3 runs (128 atoms): 167 to 805 s each on 32 vCPUs (AMD EPYC).", "PBEsol relaxations and searches for lower states under strain, in the DFT code, 3 runs (128 atoms): 1,182 to 13,902 s each on 32 vCPUs (AMD EPYC, Intel Xeon).", "PBEsol relaxations and searches for lower states under strain, in the DFT code, in which at least one calculation stopped for want of memory, 2 runs (128 atoms): 350 to 865 s each on 32 vCPUs (Intel Xeon).", "r²SCAN relaxation and search for lower states of the perfect supercell, in the DFT code (128 atoms): 114 s on 32 vCPUs (AMD EPYC).", "r²SCAN relaxation and search for lower states, in the DFT code (128 atoms): 1,181 s on 32 vCPUs (AMD EPYC 9755).", "RPBE relaxation and search for lower states of the perfect supercell, in the DFT code (128 atoms): 80 s on 32 vCPUs (AMD EPYC).", "RPBE relaxation and search for lower states, in the DFT code (128 atoms): 629 s on 32 vCPUs (AMD EPYC 9755)."]}